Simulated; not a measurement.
{"material": "amorphous Ga₂₈Se₇₂", "family": "selector and phase-change alloys", "design": {"base": "Se", "second": "Ga", "second_percent": 28, "third": null, "third_percent": 0, "fourth": null, "fourth_percent": 0}, "nominal_atomic_percent": {"Ga": 28.0, "Se": 72.0}, "method": "One cell of this glass, which learned potentials quenched from the melt and DFT then relaxed. One cell's values scatter about the glass's. The melts were cooled under a load, which was chosen to bring six trial glasses near their measured densities. So fast a quench leaves more disorder than a real glass has, and the composition may really crystallise or unmix. VASP then calculated the cells in r²SCAN+rVV10 at one k-point, without spin. A cell counts as relaxed if no force is over 0.15 eV/Å. A learned potential proposes how the ions follow a strain or a field, and directions in which it slides are pinned. That can leave one cell's modulus a fifth too high. The moduli are Voigt's averages, an upper bound. Neighbours are counted within 0.4 Å of the sum of their covalent radii but not across four-membered rings, and their means are over the atoms. The mean bond length averages each kind of bond's median. The formation energy is from the elements' crystals and molecules, whose runs had their own cutoff and k-meshes, with no correction. The electrons' responses are plain r²SCAN's. The spectrum is of independent electrons on a finer mesh, with the empty bands raised by HSE06's shift. Tauc's line is fitted where α is 100,000 to 400,000 per cm. The index is at 1550 nm, from that spectrum alone. The index leaves out the defects' absorption, below the Tauc gap or under 0.25 eV in r²SCAN. A nearly gapless cell's index can be a fifth from the others'.", "check_against_measurements": {"summary": "Against measurements on chalcogenide films and glasses, this method's mean error, and its root-mean-square error in a change, were: density 3% low and 4% (32 cases, and 1 with no value); Young's modulus 14% low and 20% (32 cases); index 7% high and 11% (18 cases); dielectric constant κ 4% high and 24% (8 cases, and 2 with no value); Tauc gap 22% low and 29% (27 cases). Over amorphous materials of all sorts, they were 1% high and 2% for 50 bond lengths, and 1% high and 13% for 53 coordination numbers. Between like materials the Tauc gap did no better than predicting no change. There were too few cases to judge dielectric constant κ. No formation energy or thermal conductivity was compared.", "properties": {"density": {"bar": "met", "least_change_taken_as_resolved": "10%"}, "Young's modulus": {"bar": "missed, with an error in a change of 20%, against a bar of 13% and 44% for predicting no change", "least_change_taken_as_resolved": "22%"}, "refractive index": {"bar": "missed, with an error in a change of 11%, against a bar of 3.5% and 22% for predicting no change", "least_change_taken_as_resolved": "13%"}, "mean bond length": {"bar": "missed, with an error in a change of 2.7% among films, against a bar of 2% and 22% for predicting no change", "least_change_taken_as_resolved": "4%"}, "mean coordination number": {"bar": "missed, with an error in a change of 13% (15% among films), against a bar of 10% and 69% for predicting no change", "least_change_taken_as_resolved": "17%"}}, "failed": {"Tauc gap, between like materials": "an error in a change of 29%, against a bar of 9% and 24% for predicting no change"}}, "atoms_in_the_cell": {"Ga": 28, "Se": 72}, "density_g_per_cm3": 4.547, "youngs_modulus_gpa": 22.486, "mean_coordination": 2.8, "mean_bond_length_angstrom": 2.423, "formation_energy_ev_per_atom": -0.384, "bulk_modulus_gpa": 17.669, "shear_modulus_gpa": 8.73, "failures": [], "structure_from_the_learned_potential": {"cubic_cell_side_angstrom": 14.043, "positions_angstrom": {"Ga": [[7.873, 3.951, 3.47], [7.515, 4.208, 11.046], [13.573, 4.958, 7.21], [5.194, 3.069, 0.939], [6.51, 9.291, 11.494], [12.147, 6.707, 1.995], [2.965, 9.583, 12.305], [10.188, 1.895, 11.526], [10.69, 1.225, 3.287], [7.122, 0.382, 2.662], [8.859, 2.15, 0.164], [10.105, 12.179, 9.434], [2.724, 11.071, 1.988], [12.132, 4.017, 9.634], [0.364, 10.437, 10.03], [2.231, 3.822, 1.069], [12.077, 8.572, 8.662], [1.181, 7.028, 9.917], [0.137, 12.067, 13.607], [0.789, 6.085, 3.936], [6.885, 6.471, 6.003], [9.636, 12.104, 4.372], [3.131, 5.66, 7.158], [4.333, 4.799, 3.347], [0.333, 8.527, 6.503], [13.322, 12.79, 3.048], [12.052, 13.866, 6.436], [4.583, 6.73, 10.399]], "Se": [[10.032, 6.732, 0.851], [8.576, 13.433, 6.067], [4.523, 13.948, 5.347], [11.076, 11.04, 11.394], [7.969, 7.435, 11.996], [6.674, 2.102, 10.421], [5.058, 9.705, 13.34], [0.773, 8.496, 4.188], [4.018, 4.768, 9.169], [8.041, 12.833, 10.582], [2.542, 6.004, 2.207], [8.347, 9.979, 1.832], [13.071, 1.163, 3.278], [10.026, 0.327, 13.274], [11.579, 13.922, 8.78], [1.368, 13.662, 7.863], [1.396, 10.065, 0.12], [4.12, 12.946, 1.294], [11.958, 11.892, 4.977], [10.1, 1.193, 5.718], [10.605, 5.857, 10.095], [6.311, 5.044, 1.901], [5.355, 8.794, 9.45], [5.865, 11.64, 7.302], [3.74, 3.751, 13.245], [1.44, 4.551, 5.795], [10.471, 9.063, 0.879], [9.75, 8.781, 8.955], [8.787, 5.563, 4.952], [3.087, 13.95, 12.19], [0.469, 4.787, 9.462], [8.195, 10.946, 12.012], [8.75, 4.863, 8.952], [6.161, 5.895, 12.165], [9.424, 10.716, 7.64], [12.459, 7.084, 6.76], [12.738, 5.057, 3.551], [3.56, 2.536, 2.73], [8.818, 9.876, 4.066], [8.826, 1.532, 9.525], [9.854, 3.232, 2.139], [6.099, 8.748, 5.581], [9.283, 3.972, 12.65], [0.574, 0.894, 9.681], [5.871, 12.377, 2.809], [6.629, 1.232, 0.387], [13.346, 8.302, 10.727], [5.657, 13.489, 8.78], [13.247, 12.148, 11.294], [4.282, 9.235, 2.457], [1.377, 11.877, 3.781], [12.053, 9.037, 2.681], [4.438, 1.033, 7.356], [11.881, 3.358, 7.361], [3.925, 8.579, 4.705], [1.525, 14.036, 13.934], [2.621, 7.141, 11.841], [2.645, 10.807, 10.283], [3.835, 11.834, 6.119], [13.456, 10.471, 7.756], [6.854, 1.997, 4.37], [12.469, 2.46, 11.349], [13.867, 6.959, 0.302], [2.294, 7.887, 7.835], [14.012, 3.186, 0.669], [4.961, 4.944, 5.68], [2.448, 1.712, 10.844], [9.396, 13.443, 2.354], [7.275, 6.706, 8.451], [13.496, 4.934, 13.239], [12.305, 12.207, 0.968], [0.258, 0.648, 6.044]]}}, "structure_relaxed_by_dft": {"cubic_cell_side_angstrom": 14.077, "positions_angstrom": {"Ga": [[7.809, 3.923, 3.493], [7.644, 4.12, 10.992], [13.641, 5.09, 7.498], [5.057, 3.091, 1.026], [6.566, 9.114, 11.708], [12.148, 6.857, 2.252], [3.192, 9.843, 12.229], [10.324, 1.888, 11.574], [10.439, 1.116, 3.219], [7.054, 0.466, 2.633], [8.806, 2.151, 0.084], [10.624, 12.355, 9.326], [2.693, 11.04, 1.913], [12.199, 4.149, 9.877], [0.604, 10.71, 10.026], [2.074, 3.774, 1.226], [12.264, 8.797, 8.888], [1.312, 7.272, 10.072], [0.127, 12.222, 13.659], [0.712, 5.915, 4.079], [6.897, 6.414, 6.021], [9.52, 12.024, 4.29], [3.175, 5.682, 7.277], [4.272, 4.798, 3.474], [0.402, 8.566, 6.673], [13.222, 12.356, 2.951], [11.97, 14.065, 6.193], [4.64, 6.635, 10.497]], "Se": [[10.02, 6.631, 1.195], [8.455, 13.354, 6.019], [4.544, 13.582, 4.881], [11.523, 11.458, 11.376], [7.725, 7.296, 12.789], [6.884, 1.976, 10.405], [5.277, 10.475, 13.142], [0.646, 8.442, 4.236], [4.0, 4.708, 9.266], [8.225, 12.262, 10.091], [2.437, 5.964, 2.355], [8.01, 9.589, 1.897], [12.9, 0.826, 2.951], [9.979, 0.309, 13.289], [11.974, 0.017, 8.564], [1.926, 13.962, 7.863], [1.479, 10.219, 13.986], [3.985, 13.029, 1.255], [11.87, 11.942, 5.001], [9.881, 1.17, 5.633], [10.636, 5.986, 10.221], [6.214, 5.06, 1.974], [5.506, 8.664, 9.603], [5.81, 11.504, 7.372], [3.531, 3.743, 13.422], [1.409, 4.566, 6.022], [9.793, 8.87, 0.523], [9.844, 8.904, 8.971], [8.797, 5.462, 4.992], [2.709, 13.977, 12.107], [0.496, 5.04, 9.749], [8.683, 10.424, 11.356], [8.936, 4.863, 8.945], [6.13, 5.605, 12.17], [9.538, 10.801, 7.691], [12.509, 7.217, 7.013], [12.69, 4.969, 3.63], [3.462, 2.511, 2.856], [9.084, 9.712, 3.976], [9.047, 1.513, 9.527], [9.777, 3.18, 2.13], [6.024, 8.647, 5.582], [9.379, 3.966, 12.666], [0.93, 1.524, 9.23], [5.615, 12.547, 2.923], [6.53, 1.283, 0.382], [13.579, 8.643, 10.908], [5.49, 13.535, 8.724], [13.634, 12.569, 11.242], [4.353, 9.26, 2.243], [1.322, 11.846, 3.705], [12.437, 8.834, 3.652], [4.072, 0.808, 7.5], [12.025, 3.415, 7.611], [4.048, 8.248, 4.361], [1.448, 0.134, 0.019], [2.79, 7.352, 11.978], [2.909, 10.889, 10.101], [3.921, 11.653, 6.034], [13.609, 10.612, 7.787], [6.733, 1.987, 4.397], [12.63, 2.462, 11.454], [13.841, 7.13, 0.501], [2.426, 7.979, 7.901], [13.83, 3.339, 0.726], [4.961, 4.868, 5.792], [2.518, 1.912, 10.924], [9.214, 13.35, 2.263], [7.37, 6.65, 8.45], [13.459, 5.166, 13.387], [12.252, 11.862, 0.863], [13.637, 1.359, 5.135]]}}, "run_times": ["melt and quench on a learned NEP in LAMMPS, and an anneal on PET-MAD-S 1.6, 6 runs (100 atoms): 808 to 956 s each on 4 vCPUs (AMD EPYC, Intel Xeon).", "r²SCAN+rVV10 relaxation in VASP, 6 runs (100 atoms): 788 to 2,139 s each on 16 vCPUs (AMD EPYC, Intel Xeon).", "a step, with no result, 4 runs: 57 to 136 s each on 16 vCPUs (AMD EPYC, Intel Xeon).", "r²SCAN+rVV10 elastic constants in VASP, 6 runs (100 atoms): 795 to 1,301 s each on 16 vCPUs (AMD EPYC).", "HSE06 levels in VASP, 4 runs (100 atoms): 202 to 1,416 s each on 16 vCPUs (AMD EPYC, Intel Xeon).", "r²SCAN optical spectrum in VASP, 4 runs (100 atoms): 463 to 768 s each on 16 vCPUs (AMD EPYC, Intel Xeon)."]}